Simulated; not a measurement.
{"formula": "Tl3OsF8", "space_group": "P6_3mc", "property": "orbital make-up of the electronic states", "method": {"name": "r²SCAN, with Löwdin's projections of the states", "program": "our DFT code", "known_error": "In our tests on 61 crystals, our DFT code and VASP agreed within 0.05 eV on a centre and 1 point on a share nine times in ten, but another choice of orbitals often changes a share by 10 to 60% of itself, and typically moves a centre by 0.1 eV, or by 0.3 for an early metal's d and 0.7 for a metal's p."}, "notes": ["Our DFT code projects the states on free atoms' orbitals, made orthogonal by Löwdin's method, and our own script averages over energy, so counts and shares are approximate.", "A shell's centre is the mean energy of the middle 80% of its filled states, over all its element's atoms, and its marks are the means around their 10% and 90% points. Its count includes its share of the bonds, so a formally empty shell has one too.", "What a shell has below the lowest energy that is counted, as in the 2s bands of N, O and F, is left out, so its count can be short.", "Energies are from the valence-band top, and states are counted down to −12 eV, or −17 for Tl 6s. A shell may have gaps between its marks, so its centre is a mean and needn't be a level. Weight in a distant band can pull a mark far out, and the centre too.", "The shares of the highest filled and the lowest empty state are means over any states that are degenerate with them. Those within 0.3 eV can differ, since a flatter band nearby can outweigh that state.", "The rest of the states lies in shells that aren't named, such as most elements' outer s, or in no orbital, as between the atoms. Most metals' empty p shells aren't projected on, so their neighbours' counts and shares take in part of that weight.", "These states are calculated without spin–orbit coupling, which would split Os 5d and Tl 6p.", "The remaining notes are on the crystal's structure and ground state.", "With spin–orbit coupling a gap in r²SCAN is usually too narrow, so it needn't be nearer the real one than the gap without.", "The magnetic orders were compared without spin–orbit coupling, which is strong on Os, and can change which is lowest.", "r²SCAN can choose the wrong magnetic order, or give one to a crystal that really has none."], "caution": "The crystal's structure or ground state is in some doubt; see the notes after the results.", "structure": {"cell": {"a": 8.192, "c": 7.37}, "sites": [["Tl", "6c", 0.1567, 0.8433, 0], ["Os", "2b", "1/3", "2/3", 0.4771], ["F", "2a", 0, 0, 0.2693], ["F", "2b", "1/3", "2/3", 0.9783], ["F", "6c", 0.2227, 0.7773, 0.6209], ["F", "6c", 0.4439, 0.5561, 0.3335]], "relaxed_in": "r²SCAN", "starting_structure": "a calculated one from the Alexandria database"}, "values": {"filled_shells": {"Tl 6s": {"electrons_per_atom": 1.9, "centre_eV": -2.56, "lower_mark_eV": -5.0, "upper_mark_eV": -0.3}, "Tl 6p": {"electrons_per_atom": 0.4, "centre_eV": -3.17, "lower_mark_eV": -6.5, "upper_mark_eV": -1.0}, "Os 5d": {"electrons_per_atom": 5.0, "centre_eV": -5.43, "lower_mark_eV": -8.0, "upper_mark_eV": -1.2}, "F 2p": {"electrons_per_atom": 5.5, "centre_eV": -4.43, "lower_mark_eV": -7.3, "upper_mark_eV": -1.3}}, "shares_within_0.3_eV_of_the_valence_band_top_percent": {"F 2p": 59, "Tl 6s": 36, "Os 5d": 2, "Tl 6p": 1, "the rest": 1}, "shares_within_0.3_eV_of_the_conduction_band_bottom_percent": {"Os 5d": 69, "F 2p": 27, "Tl 6p": 2, "Tl 6s": 1, "the rest": 1}, "shares_of_the_highest_filled_state_percent": {"F 2p": 61, "Tl 6s": 36, "Os 5d": 1, "Tl 6p": 1, "the rest": 1}, "shares_of_the_lowest_empty_state_percent": {"Os 5d": 71, "F 2p": 25, "Tl 6p": 3, "the rest": 1}}, "ground_state": {"method": "r²SCAN", "program": "our DFT code", "energy_above_hull_meV_per_atom": 40, "magnetic_order": "antiferromagnetic"}, "notes_on_the_results": {"notes": ["The remaining notes are on the crystal's structure and ground state.", "The ground state's band edges weren't searched for again with spin–orbit coupling, so its gap with that may be too wide.", "Without a U, the gap in r²SCAN of a compound with moments on an open d shell can be several times too narrow."]}, "run_times": {"this_property": ["Our DFT code, r²SCAN single point with density of states (48 atoms, 4×4×4 k-mesh, 8×8×8 k-mesh for the density of states, spin-polarised): 24 min on 16 vCPUs (Intel Xeon)."]}}